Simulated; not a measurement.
{"film": "amorphous In–Ga–Zn oxide (In:Ga:Zn = 10:1:1)", "defect": "one added H", "method": "Plane-wave PAW DFT in VASP 6.6.1, with the potentials In_d, Ga_d_GW, Zn, O and H, at 450 eV, in a periodic amorphous cell of about 72 metal atoms, made self-consistent at the one k-point (¼, ¼, ¼). Each run begins with a rough one in PBEsol, which in a charged cell gives a BRMIX warning, as it starts from neutral atoms. Every run is a single point at a structure that r²SCAN relaxed in our DFT code, in a cell that a learned potential had quenched. A defect's structure is a minimum from a search about one site. It needn't be the lowest there, nor its charge the stable one. The cell has one defect for about 100 O, and a uniform background cancels any charge. Its O are matched to the perfect film's by the least movement, which also names any vacant site, and a distance from the defect is from the nearest of that site and its H. r²SCAN and LAK are meta-GGAs, and HSE06 is a screened hybrid. A quadrupole coupling, as NMR sees it, is C_Q = eQV_zz/h, where V_zz is the largest principal value in size of the electric field gradient at the nucleus, with the atoms at rest and no spin. η is that tensor's asymmetry, from 0 to 1, and near 1 the sign of C_Q means little. Q is 2.85783 for ²H, −25.58 for ¹⁷O, 772 for ¹¹⁵In, 107 for ⁷¹Ga and 122 for ⁶⁷Zn, in mb (Pyykkö, Mol. Phys. 116, 1328, 2018), the last good to 8%. The cores are frozen, so their polarisation is left out. The atoms described are any H, any hydroxyl's O, the nearest metal to any H on metal and, where electrons are trapped, the nearby metal or pair of metals whose spheres gain most s electrons in r²SCAN. Beside an H, those must also match the metals that hold the electrons in our DFT code. If that leaves no O or no metal, the most changed one is added, which is that within 4 Å whose 1s level the defect moves most, up or down. In, Ga and Zn count as bonded to O within 2.65, 2.35 and 2.5 Å, and to H within 2.45, 2.2 and 2.25, and H to O within 1.3.", "film's_making": "The film is modelled by 7 cubic, periodic and stoichiometric cells of 177 atoms, with no surface and no hydrogen of their own. A learned potential cooled each from a melt, at 30 K/ps from 1,900 to 700 K, at no pressure. Most compositions were cooled more slowly, but those like this one then tend to crystallise. 1 more of this film's cells was dropped for beginning to crystallise. r²SCAN relaxed the cells to zero pressure, though a cube keeps a shear stress of about 1 GPa, and aged them: it put a vacancy (neutral, and +2) or a proton at each O, or a hydride beside each metal atom, relaxed, undid that and relaxed again, and kept any form that was over 0.04 eV lower with no O–O or metal–metal bond. A wider search can still find lower ones. A sputtered or ALD film isn't made so, and its structure may differ.", "known_errors": "Against PySCF's r²SCAN with all electrons in 11 small molecules, the gradients at In, Ga and Zn were on average 10 to 12% too small with the usual potentials, and 2 to 4% with semicore ones, which free the next s and p shells. With either they were about 4% too small at O, and 3% too large at H. In four cells of amorphous InGaZnO₄, semicore potentials raised In's by 10%, Ga's by 9% and Zn's by 4%. No value here is corrected for that. In five defects' cells with the usual potentials, a cutoff of 600 eV or four k-points moved an element's in r²SCAN by under 1% on average. No larger cell was tried, and no second code has repeated a film.", "lab_check": "Against seven measured couplings of Zn, Ga and O in crystalline oxides and hydroxides, r²SCAN's median miss was 20%, which misses our bar of 15%, LAK's 20% and HSE06's 18%. r²SCAN's were 20 to 26% too small at three Ga, 43% at the one Zn, and up to 17% too large at three O. With semicore potentials, which we tried afterwards, its median miss was 18%. We found none at In or H, or in a film.", "series": "Quadrupole couplings: added H atoms in amorphous In–Ga–Zn oxide (In:Ga:Zn = 10:1:1)", "cell": {"name": "cell 5, site 167, from a later search", "atoms_with_no_defect": "In60 Ga6 Zn6 O105", "side_Å": 13.35, "film's_density_g/cm³": 6.57}, "charge": "+1", "hydrogen_is": "a hydroxyl", "atoms_within_4_Å_of_the_defect_or_described_below,_by_their_numbers_in_this_cell,_xyz_in_Å": "H 177: 0.00 0.00 0.00; O 108: -0.06 -0.22 -0.97; O 117: 0.55 0.04 1.40; In 6: 1.88 1.63 0.69; In 59: -1.88 -1.12 -1.41; Zn 67: 0.07 0.86 -2.57; In 7: 1.47 -1.72 1.57; O 113: -2.48 -1.49 0.66; O 167: 3.00 -0.03 0.08; O 139: 0.58 2.93 -0.40; O 88: -1.62 1.85 1.77; In 9: -0.17 0.85 3.15; In 32: 2.70 -1.17 -1.60; O 173: 2.11 -2.69 -0.15; In 42: -3.09 0.35 1.56; O 81: 1.54 -0.64 -3.21; O 128: -0.72 -2.94 -2.07; O 126: -3.42 0.41 -1.42; O 111: -1.20 -0.54 -3.49; In 53: -1.20 3.52 0.52; O 121: 1.31 2.45 2.56; O 147: -1.94 -0.56 3.28; O 169: 0.07 -3.18 2.19; O 78: -1.59 2.11 -2.91; In 47: -1.92 -2.46 2.43", "nuclei": [{"nucleus": "²H of atom 177", "is": "a hydroxyl's H", "neighbours_(and_how_many_O_each_metal_has)": "nearest O at 0.996 and 1.51 Å; its O has Zn at 1.93 Å (5 O), In at 2.08 Å (6 O)", "C_Q_MHz": {"r²SCAN": 0.192, "LAK": 0.188, "HSE06": 0.192}, "η": {"r²SCAN": 0.08, "LAK": 0.09, "HSE06": 0.08}}, {"nucleus": "¹⁷O of atom 108", "is": "a hydroxyl's O", "neighbours_(and_how_many_O_each_metal_has)": "Zn at 1.93 Å (5 O), In at 2.08 Å (6 O); H at 0.996 Å", "from_the_defect_Å": 1.0, "in_the_perfect_film": "Zn at 1.90 Å (5 O), In at 2.13 Å (5 O), In at 2.14 Å (6 O)", "moved_from_there_Å": 0.66, "in_the_perfect_film_in_r²SCAN": {"C_Q_MHz": -5.97, "η": 0.6}, "C_Q_MHz": {"r²SCAN": 4.0, "LAK": -4.07, "HSE06": 4.2}, "η": {"r²SCAN": 0.97, "LAK": 0.89, "HSE06": 0.94}}, {"nucleus": "¹¹⁵In of atom 59", "is": "the most changed metal within 4 Å", "neighbours": "O at 2.08, 2.10, 2.17, 2.18, 2.26 and 2.27 Å; nearest metal Zn at 3.01 Å", "from_the_defect_Å": 2.6, "in_the_perfect_film": "O at 2.14, 2.18, 2.19, 2.22, 2.28 and 2.33 Å; nearest metal Zn at 2.93 Å", "moved_from_there_Å": 0.34, "in_the_perfect_film_in_r²SCAN": {"C_Q_MHz": -136, "η": 0.5}, "C_Q_MHz": {"r²SCAN": -207, "LAK": -204, "HSE06": -216}, "η": {"r²SCAN": 0.42, "LAK": 0.42, "HSE06": 0.43}}], "other_atoms_within_4_Å": {"columns": "the atom (and its neighbours), its distance from the defect in Å, C_Q in MHz in the perfect film in r²SCAN, the same here in r²SCAN, LAK and HSE06, and η here in r²SCAN", "rows": ["O 117 (In3) 1.51 3.73 -3.42 -3.26 -3.58 0.83", "In 6 (5 O) 2.58 159 246 244 257 0.40", "Zn 67 (5 O) 2.71 -18.7 -19.5 -19.8 -20.2 0.79", "In 7 (4 O, was 5 O) 2.76 -374 -267 -265 -284 0.24", "O 113 (In3, was In4) 2.97 2.81 4.88 4.55 5.19 0.17", "O 167 (In2Zn, was In3Zn) 3.00 2.44 4.50 4.17 4.69 0.30", "O 139 (In3) 3.01 5.12 5.06 4.67 5.38 0.69", "O 88 (In4) 3.03 -1.91 1.98 1.88 2.07 0.45", "In 9 (6 O) 3.26 -101 -218 -218 -227 0.74", "In 32 (4 O, was 5 O) 3.35 237 242 239 255 0.88", "O 173 (In4) 3.42 -2.26 2.46 -2.24 2.63 0.97", "In 42 (5 O) 3.48 241 280 276 297 0.57", "O 81 (In3Zn) 3.61 -4.30 4.01 3.79 4.21 0.86", "O 128 (In4) 3.67 1.99 1.84 1.73 1.94 0.51", "O 126 (In2Ga) 3.73 4.19 4.11 3.91 4.26 0.71", "O 111 (In3Zn) 3.73 2.19 2.24 2.05 2.46 0.83", "In 53 (5 O) 3.75 171 112 110 116 0.36", "O 121 (In4, was In3) 3.78 4.64 2.31 2.15 2.45 0.56", "O 147 (In4) 3.85 -2.28 -2.41 -2.20 -2.56 0.14", "O 169 (In2Ga) 3.86 -2.93 4.82 4.37 5.11 0.40", "O 78 (In2GaZn) 3.93 -3.60 -3.40 -3.18 -3.56 0.11", "In 47 (4 O, was 5 O) 3.96 258 -300 -295 -319 0.57"]}, "run_times": ["r²SCAN ground state, with core levels and field gradients, in VASP, 2 runs (177 to 178 atoms): 628 to 831 s each on 16 vCPUs (AMD EPYC, Intel Xeon).", "LAK ground state, with core levels and field gradients, in VASP (178 atoms): 870 s on 16 vCPUs (AMD EPYC).", "HSE06 ground state, with core levels and field gradients, in VASP (178 atoms): 5,629 s on 16 vCPUs (AMD EPYC)."]}